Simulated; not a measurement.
{"formula": "C8H10O4", "space_group": "P-1", "property": "refractive index and optical absorption", "method": {"name": "r²SCAN+rVV10 by independent particles, moved to HSE06's gap, without excitons, local fields, phonons or spin–orbit coupling", "program": "dft", "known_error": "In our tests on three crystals of molecules or rare-gas atoms the refractive index was 6 to 9% too high, partly because their relaxed cells are denser than the measured ones."}, "notes": ["Local fields, which are strong in a molecule or a molecular ion, would lower the index most along its bonds, and can halve the birefringence, though they hardly changed a carbonate's.", "The onsets rest on HSE06's gap, which is too narrow in such crystals, and leave out excitons, which lower a real edge and so take back much of that error, or reverse it. In our two tests, that gap lay 0.3 and 0.4 eV above the measured edge of absorption.", "Coordinates of k are in the reciprocal axes of the conventional cell.", "The remaining notes are on the crystal's structure and ground state.", "In a crystal of molecules, the gap in r²SCAN+rVV10 was typically 35 to 45% narrower than by G₀W₀ in our tests."], "structure": {"cell": {"a": 5.665, "b": 5.751, "c": 6.332, "alpha": 105.73, "beta": 104.33, "gamma": 92.73}, "sites": [["C", "2i", 0.0587, 0.2331, 0.2771], ["C", "2i", 0.1918, 0.0434, 0.3494], ["C", "2i", 0.3271, 0.6741, 0.8984], ["C", "2i", 0.4316, 0.0903, 0.4631], ["H", "2i", 0.0908, 0.8646, 0.3079], ["H", "2i", 0.2521, 0.5995, 1.0125], ["H", "2i", 0.3325, 0.5284, 0.7488], ["H", "2i", 0.5088, 0.7732, 0.9853], ["H", "2i", 0.4721, 0.7288, 0.4979], ["O", "2i", 0.1464, 0.4407, 0.3058], ["O", "2i", 0.1785, 0.8501, 0.8277]], "relaxed_in": "r²SCAN+rVV10", "starting_structure": "a measured one from the Crystallography Open Database"}, "values": {"refractive_index_at_long_wavelengths": 1.77, "electronic_permittivity": 3.2, "refractive_index_at_589_nm": 1.86, "refractive_index_at_589_nm_by_polarisation": {"at 23° from c": 1.5, "at 23° from b": 1.7, "at 35° from a": 2.37}, "birefringence_at_long_wavelengths": 0.66, "birefringence_at_589_nm": 0.873, "abbe_number": 9.6, "onset_of_direct_absorption_at_1_per_μm_eV": 3.36, "onset_above_band_gap_eV": 0.06, "onset_of_direct_absorption_at_10_per_μm_eV": 3.39, "direct_absorption_at_589_nm_per_μm": 0, "efficiency_of_an_ideal_solar_cell_0.5_μm_thick_by_direct_absorption_percent": 1.9}, "ground_state": {"method": "r²SCAN+rVV10", "program": "dft", "energy_above_hull_meV_per_atom": 231, "magnetic_order": "none"}, "notes_on_the_results": {"notes": ["Every transition is moved up by 0.76 eV, which makes the least direct gap 3.36 eV, as in HSE06. The band gap in HSE06 is 3.30 eV, and without phonons nothing is absorbed between the two.", "The transition across r²SCAN+rVV10's least direct gap, at the zone-boundary point k = (0.5, 0, −0.5), is allowed: its Kane energy 2|p|²/m is 2.47 eV, as a mean over polarisations.", "Some polarisation reaches 1 per μm at 3.36 eV, and each has done so by 4.24 eV. But they don't all reach it at once until 4.73 eV.", "Up to 10 eV, the mean ε₂, smoothed by 0.1 eV, has peaks of 5.3 at 3.6 eV, 0.68 at 5.3 eV, 1.2 at 7.4 eV and 0.94 at 8.3 eV.", "The mean indices, the absorption, its onsets and the efficiency are from n and k averaged over the three principal polarisations, whose permittivities are the eigenvalues of the complex tensor. The electronic permittivity is the mean of those eigenvalues in the static limit, and so needn't be the mean index squared.", "The remaining notes are on the crystal's structure and ground state.", "Its volume ends 8% smaller than in the measured structure from which it began. The calculation leaves out thermal and zero-point expansion."]}, "run_times": {"this_property": ["HSE06 single point with band energies (22 atoms, 48 k-points, bands at 4 k-points): 17 s on 16 vCPUs (AMD EPYC).", "r²SCAN+rVV10 single point with independent-particle optics (22 atoms, 96 k-points, 48-point k-mesh for the optics, 83 bands, k·p interpolation between the k-points): 18 s on 16 vCPUs (AMD EPYC).", "r²SCAN+rVV10 single point with independent-particle optics (22 atoms, 96 k-points, 1 k-point for the optics, 31 empty bands): 10 s on 16 vCPUs (AMD EPYC).", "Together these used 12 vCPU-minutes."]}}